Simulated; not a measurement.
{"formula": "GeTe", "space_group": "P3m1", "property": "one free layer's structure and bands, and the energy to peel it off the crystal", "method": {"name": "r²SCAN+rVV10, with HSE06 for the gap that is marked so", "program": "dft", "known_error": "In our tests its exfoliation energies lay within the wide scatter of measurements for three crystals and 35% under the one measurement for a fourth, the gaps of 11 monolayers were on average a fifth narrower than tunnelling spectra give on a substrate (which itself narrows them), and the ionisation energies of three dichalcogenides were within 0.15 eV of the usual values on a substrate, so that with the narrow gaps their affinities came out 0.4 to 0.6 eV too large, while wide-gap BN's ionisation energy was 1.5 eV too small. Those tests were all without HSE06."}, "notes": ["The layer is polar, so its ionisation energies and affinities are for its lower face and then its upper one, by the heights in its structure.", "The layer's other figures leave out spin–orbit coupling.", "The layer was relaxed with about 14 Å of vacuum between its images, keeping its symmetry, and wasn't tested for distortions or unstable vibrations. Its cell is converged to about 0.3% by its stress, with any steps made between relaxations in fixed cells.", "The space group and the ground state are the bulk crystal's, as are the sizes of the errors in the later notes, though their warnings about the method hold for the layer too."], "caution": "Some of these results are doubtful; see the notes after them.", "values": {"exfoliation_energy_meV_per_Å2": 17.2, "exfoliation_energy_meV_per_atom": 116, "exfoliation_energy_from_a_better_stacking_meV_per_Å2": 20.1, "layer_band_gap_eV": 2.04, "layer_gap_is_direct": false, "layer_least_direct_gap_eV": 2.45, "layer_valence_top_at": "Γ", "layer_conduction_bottom_at": "a point 0.6 of the way from Γ to M", "layer_band_gap_hse06_eV": 2.35, "layer_band_gap_with_spin_orbit_eV": 1.74, "layer_ionisation_energy_eV": [5.46, 5.52], "layer_electron_affinity_eV": [3.42, 3.49], "layer_step_in_vacuum_level_eV": 0.06, "layer_magnetic_order": "none", "layer_thickness_between_outermost_nuclei_Å": 1.55, "layer_strain_when_freed_percent": -1.3, "layer_spacing_in_the_crystal_Å": 4.59, "shortest_contact_between_layers_Å": 3.81}, "structure": {"free_layer": {"layer_group_in_its_standard_setting": "p3m1", "cell": {"a": 3.892, "b": 3.892, "gamma": 120.0}, "columns": ["element", "x", "y", "height_Å"], "atoms": [["Ge", 0.3333, 0.6667, -0.773], ["Te", 0.0, 0.0, 0.773]], "relaxed_in": "r²SCAN+rVV10"}, "bulk_crystal": {"cell": {"a": 3.942, "c": 4.589}, "sites": [["Ge", "1a", 0, 0, 0], ["Te", "1b", "1/3", "2/3", 0.3356]], "relaxed_in": "r²SCAN+rVV10", "starting_structure": "a calculated one from the Alexandria database"}}, "ground_state": {"method": "r²SCAN+rVV10", "program": "dft", "energy_above_hull_meV_per_atom": 95, "magnetic_order": "none"}, "notes_on_the_results": {"notes": ["By an estimate from runs of rigid layers, the crystal would gain 2.9 meV/Å² by sliding its layers to another stacking.", "Where the edges lie is less sure than the gap, since other valleys may come close.", "In HSE06, by the DFT code, at the same positions and without spin–orbit coupling or a dipole correction, the layer's gap is 2.35 eV, indirect by 0.46 eV. The crystal's gap in HSE06 is zero.", "In the DFT code's r²SCAN+rVV10, with no dipole correction, the layer's gap is 1.74 eV with spin–orbit coupling and 2.04 eV without.", "The shortest contact between the crystal's layers is Ge–Te, which may be partly a chemical bond, unlike those in the van der Waals crystals of our tests.", "The remaining notes are on the crystal's structure and ground state.", "The crystal lies 95 meV per atom above another structure of this formula, one from Alexandria in space group R-3m.", "Another structure of this formula, one from the Materials Project in space group R3m, lies 70 meV per atom below the crystal."]}, "run_times": {"this_property": ["r²SCAN+rVV10 single point, 8 runs (2 atoms): from 6 s (36 k-points, cell with vacuum) to 37 s (2,940 k-points) on 4 vCPUs (Intel Xeon), summing to 2.8 min.", "r²SCAN+rVV10 single point (2 atoms, 2,940 k-points): 13 s on 16 vCPUs (AMD EPYC).", "r²SCAN+rVV10 relaxation in a fixed cell, 3 runs (2 atoms, 196 k-points, cell with vacuum, 4 steps): 14 to 15 s each on 4 vCPUs (Intel Xeon), summing to 43 s.", "r²SCAN+rVV10 single point with band energies, 6 runs (2 atoms, 36 k-points, cell with vacuum): from 7 s (bands at 21 k-points) to 14 s (bands at 56 k-points) on 4 vCPUs (Intel Xeon), summing to 60 s.", "HSE06 single point with band energies, 2 runs (2 atoms): 11 s (288 k-points, bands at 2 k-points) and 13 s (72 k-points, bands at 4 k-points, cell with vacuum) on 16 vCPUs (AMD EPYC).", "r²SCAN+rVV10+SOC single point with band energies (2 atoms, 36 k-points, bands at 11 k-points, cell with vacuum): 13 s on 4 vCPUs (Intel Xeon).", "r²SCAN+rVV10+SOC single point with band energies (2 atoms, 36 k-points, with a search for the band edges over many further k-points, cell with vacuum): 9 s on 16 vCPUs (AMD EPYC).", "Together these used 31 vCPU-minutes."]}}